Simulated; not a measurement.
{"series": "Wet etching by NH₂OH, by its O, with 3 further water molecules: Si–OSi(OH)₃, with OH or F on the centre", "what_changes": "the number of F groups on the centre", "about": "These values are gathered from the members' own records, and the series may have further members that aren't given here. A pair of members is compared in the methods that have both. The methods disagree on it if two put it in opposite orders, each by more than any stated margin, and it's otherwise too close to tell if one is within that margin. Signs are counted likewise. A percentage is null where the mean size is within the margin. Agreement between methods doesn't show that they're right.", "quantities": [{"quantity": "the free-energy barrier at 25 °C, in kJ/mol, as the largest rise from the separate reactants, their complex or an intermediate", "methods_and_checks": ["Each cluster is a free molecule, whose name gives the bond that breaks after a dash, or as atoms 1 and 2 of its SMILES, and one step's rate isn't a film's etch rate. The functionals' values are def2-TZVPD single points by PySCF 2.15.1, in SMD water unless another continuum is named, on B3LYP-D4's structures, which a learned potential proposed, and with B3LYP-D4's vibrations. Any CCSD(T) is Psi4 1.11's DLPNO, with MP2's correction to the basis limit and ωB97M-V's solvation. The separate reactants are the cluster alone, and the etchant with its waters, each at 1 mol/L but for water, which is pure. Every method's barrier is along the path whose top is the lowest found by ωB97M-V, though it may start from a minimum beside that path, and every method's highest free energy is on that same path, which needn't be the lowest by the other methods. These calculations missed their check against measurements. ωB97M-V's barriers are 13 kJ/mol (17%) off on average for molecules in water, and order 49 of 53 clearly different pairs rightly, but its differences are about as far off as the measured ones are large. Against films' etch rates it's 27 kJ/mol (30%) off for Si, Ge and their compounds, and 44 (54%) too low for metals' oxides. It orders only 24 of 35 clear pairs of films rightly, and wrongly makes nitride faster than silica in dilute HF, and Ge slower than Si in H₂O₂."], "members": [{"member": "Si(OH)₂F–OSi(OH)₃", "note": "Associative.", "ωB97M-V": 70.3, "PBE0-D3(BJ)": 79.4, "r²SCAN-D4": 74.5, "LC-ωPBE-D3(BJ)": 75.9, "ωB97M-V in C-PCM": 75.7}, {"member": "SiF₃–OSi(OH)₃", "note": "Associative. Its record lists a doubt.", "ωB97M-V": 42.5, "PBE0-D3(BJ)": 48.0, "r²SCAN-D4": 40.3, "LC-ωPBE-D3(BJ)": 42.2, "ωB97M-V in C-PCM": 43.5}], "agreement": {"margin": 4.0, "all methods": {"on_each_member's_sign": {"agree": 2, "disagree": 0}, "on_each_pair's_order": {"agree": 1, "disagree": 0}}, "PBE0-D3(BJ) against ωB97M-V": {"on_each_member's_sign": {"agree": 2, "disagree": 0}, "on_each_pair's_order": {"agree": 1, "disagree": 0}, "mean_difference": 7.3, "mean_absolute_difference_as_percent_of_the_mean_size": 12.9, "mean_absolute_difference_in_changes_between_members_as_percent_of_their_mean_size": 12.9}, "r²SCAN-D4 against ωB97M-V": {"on_each_member's_sign": {"agree": 2, "disagree": 0}, "on_each_pair's_order": {"agree": 1, "disagree": 0}, "mean_difference": 1.0, "mean_absolute_difference_as_percent_of_the_mean_size": 5.7, "mean_absolute_difference_in_changes_between_members_as_percent_of_their_mean_size": 23.0}, "LC-ωPBE-D3(BJ) against ωB97M-V": {"on_each_member's_sign": {"agree": 2, "disagree": 0}, "on_each_pair's_order": {"agree": 1, "disagree": 0}, "mean_difference": 2.65, "mean_absolute_difference_as_percent_of_the_mean_size": 5.2, "mean_absolute_difference_in_changes_between_members_as_percent_of_their_mean_size": 21.2}, "ωB97M-V in C-PCM against ωB97M-V": {"on_each_member's_sign": {"agree": 2, "disagree": 0}, "on_each_pair's_order": {"agree": 1, "disagree": 0}, "mean_difference": 3.2, "mean_absolute_difference_as_percent_of_the_mean_size": 5.7, "mean_absolute_difference_in_changes_between_members_as_percent_of_their_mean_size": 15.8}}}, {"quantity": "the path's highest free energy above the separate reactants at 25 °C, in kJ/mol", "methods_and_checks": ["Each cluster is a free molecule, whose name gives the bond that breaks after a dash, or as atoms 1 and 2 of its SMILES, and one step's rate isn't a film's etch rate. The functionals' values are def2-TZVPD single points by PySCF 2.15.1, in SMD water unless another continuum is named, on B3LYP-D4's structures, which a learned potential proposed, and with B3LYP-D4's vibrations. Any CCSD(T) is Psi4 1.11's DLPNO, with MP2's correction to the basis limit and ωB97M-V's solvation. The separate reactants are the cluster alone, and the etchant with its waters, each at 1 mol/L but for water, which is pure. Every method's barrier is along the path whose top is the lowest found by ωB97M-V, though it may start from a minimum beside that path, and every method's highest free energy is on that same path, which needn't be the lowest by the other methods. These calculations missed their check against measurements. ωB97M-V's barriers are 13 kJ/mol (17%) off on average for molecules in water, and order 49 of 53 clearly different pairs rightly, but its differences are about as far off as the measured ones are large. Against films' etch rates it's 27 kJ/mol (30%) off for Si, Ge and their compounds, and 44 (54%) too low for metals' oxides. It orders only 24 of 35 clear pairs of films rightly, and wrongly makes nitride faster than silica in dilute HF, and Ge slower than Si in H₂O₂."], "members": [{"member": "Si(OH)₂F–OSi(OH)₃", "ωB97M-V": 70.3, "PBE0-D3(BJ)": 73.1, "r²SCAN-D4": 65.5, "LC-ωPBE-D3(BJ)": 75.9, "ωB97M-V in C-PCM": 75.7}, {"member": "SiF₃–OSi(OH)₃", "ωB97M-V": 19.4, "PBE0-D3(BJ)": 25.3, "r²SCAN-D4": 10.7, "LC-ωPBE-D3(BJ)": 21.0, "ωB97M-V in C-PCM": 28.1}], "agreement": {"margin": 4.0, "all methods": {"on_each_member's_sign": {"agree": 2, "disagree": 0}, "on_each_pair's_order": {"agree": 1, "disagree": 0}}, "PBE0-D3(BJ) against ωB97M-V": {"on_each_member's_sign": {"agree": 2, "disagree": 0}, "on_each_pair's_order": {"agree": 1, "disagree": 0}, "mean_difference": 4.35, "mean_absolute_difference_as_percent_of_the_mean_size": 9.7, "mean_absolute_difference_in_changes_between_members_as_percent_of_their_mean_size": 6.1}, "r²SCAN-D4 against ωB97M-V": {"on_each_member's_sign": {"agree": 2, "disagree": 0}, "on_each_pair's_order": {"agree": 1, "disagree": 0}, "mean_difference": -6.75, "mean_absolute_difference_as_percent_of_the_mean_size": 15.1, "mean_absolute_difference_in_changes_between_members_as_percent_of_their_mean_size": 7.7}, "LC-ωPBE-D3(BJ) against ωB97M-V": {"on_each_member's_sign": {"agree": 2, "disagree": 0}, "on_each_pair's_order": {"agree": 1, "disagree": 0}, "mean_difference": 3.6, "mean_absolute_difference_as_percent_of_the_mean_size": 8.0, "mean_absolute_difference_in_changes_between_members_as_percent_of_their_mean_size": 7.9}, "ωB97M-V in C-PCM against ωB97M-V": {"on_each_member's_sign": {"agree": 2, "disagree": 0}, "on_each_pair's_order": {"agree": 1, "disagree": 0}, "mean_difference": 7.05, "mean_absolute_difference_as_percent_of_the_mean_size": 15.7, "mean_absolute_difference_in_changes_between_members_as_percent_of_their_mean_size": 6.5}}}, {"quantity": "the free energy of the whole reaction with the neutral reagent, between separate molecules with no explicit water at 25 °C, in kJ/mol", "methods_and_checks": ["Each cluster is a free molecule, whose name gives the bond that breaks after a dash, or as atoms 1 and 2 of its SMILES, and one step's rate isn't a film's etch rate. The functionals' values are def2-TZVPD single points by PySCF 2.15.1, in SMD water unless another continuum is named, on B3LYP-D4's structures, which a learned potential proposed, and with B3LYP-D4's vibrations. Any CCSD(T) is Psi4 1.11's DLPNO, with MP2's correction to the basis limit and ωB97M-V's solvation. The separate reactants are the cluster alone, and the etchant with its waters, each at 1 mol/L but for water, which is pure.", "Against eight measured equilibria, ωB97M-V's net reactions are 28 kJ/mol (109%) too favourable for the four in which HF replaces a borate's OH, and 6 (47%) off on average for the rest."], "members": [{"member": "Si(OH)₂F–OSi(OH)₃", "ωB97M-V": 17.3, "PBE0-D3(BJ)": 19.2, "r²SCAN-D4": 16.4, "LC-ωPBE-D3(BJ)": 21.2, "CCSD(T)": 18.0, "ωB97M-V in C-PCM": 21.0}, {"member": "SiF₃–OSi(OH)₃", "ωB97M-V": 17.3, "PBE0-D3(BJ)": 19.8, "r²SCAN-D4": 16.4, "LC-ωPBE-D3(BJ)": 21.9, "CCSD(T)": 18.3, "ωB97M-V in C-PCM": 21.2}], "agreement": {"margin": 4.0, "all methods": {"on_each_member's_sign": {"agree": 2, "disagree": 0}, "on_each_pair's_order": {"agree": 0, "disagree": 0, "too_close_to_tell": 1}}, "PBE0-D3(BJ) against ωB97M-V": {"on_each_member's_sign": {"agree": 2, "disagree": 0}, "on_each_pair's_order": {"agree": 0, "disagree": 0, "too_close_to_tell": 1}, "mean_difference": 2.2, "mean_absolute_difference_as_percent_of_the_mean_size": 12.7, "mean_absolute_difference_in_changes_between_members_as_percent_of_their_mean_size": null}, "r²SCAN-D4 against ωB97M-V": {"on_each_member's_sign": {"agree": 2, "disagree": 0}, "on_each_pair's_order": {"agree": 0, "disagree": 0, "too_close_to_tell": 1}, "mean_difference": -0.9, "mean_absolute_difference_as_percent_of_the_mean_size": 5.2, "mean_absolute_difference_in_changes_between_members_as_percent_of_their_mean_size": null}, "LC-ωPBE-D3(BJ) against ωB97M-V": {"on_each_member's_sign": {"agree": 2, "disagree": 0}, "on_each_pair's_order": {"agree": 0, "disagree": 0, "too_close_to_tell": 1}, "mean_difference": 4.25, "mean_absolute_difference_as_percent_of_the_mean_size": 24.6, "mean_absolute_difference_in_changes_between_members_as_percent_of_their_mean_size": null}, "CCSD(T) against ωB97M-V": {"on_each_member's_sign": {"agree": 2, "disagree": 0}, "on_each_pair's_order": {"agree": 0, "disagree": 0, "too_close_to_tell": 1}, "mean_difference": 0.85, "mean_absolute_difference_as_percent_of_the_mean_size": 4.9, "mean_absolute_difference_in_changes_between_members_as_percent_of_their_mean_size": null}, "ωB97M-V in C-PCM against ωB97M-V": {"on_each_member's_sign": {"agree": 2, "disagree": 0}, "on_each_pair's_order": {"agree": 0, "disagree": 0, "too_close_to_tell": 1}, "mean_difference": 3.8, "mean_absolute_difference_as_percent_of_the_mean_size": 22.0, "mean_absolute_difference_in_changes_between_members_as_percent_of_their_mean_size": null}}}]}